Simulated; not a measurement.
{"formula": "KRhAs2O7", "space_group": "P-1", "property": "electric field gradients and quadrupole couplings", "method": {"name": "r²SCAN", "program": "dft", "known_error": "In our tests on 74 crystals, 83 quadrupole couplings of various elements lay typically 10% from the measured ones, and within 25% four times in five, though small ones can be far off."}, "notes": ["The gradients are for atoms at rest. Vzz is the tensor's principal value of largest size. A coupling is the size of eQVzz/h, for the isotope's tabulated quadrupole moment Q (Stone, IAEA, INDC(NDS)-0833, 2021). A site's number counts its element's sites in the structure's order.", "The remaining notes are on the crystal's structure and ground state.", "In our tests on compounds of Rh, Ir, Pd, Pt or Au with oxygen or a halogen, the gap in r²SCAN was typically 30 to 50% narrower than HSE06's, which may itself be too wide."], "caution": "Some of these results are doubtful; see the notes after them.", "values": {"sites": {"K1": {"Vzz_1e21_V_per_m2": 3.34, "asymmetry": 0.42, "isotope": "39K", "quadrupole_coupling_size_MHz": 4.87, "highest_NQR_line_MHz": 2.5}, "K2": {"Vzz_1e21_V_per_m2": 3.76, "asymmetry": 0.22, "isotope": "39K", "quadrupole_coupling_size_MHz": 5.48, "highest_NQR_line_MHz": 2.76}, "Rh": {"Vzz_1e21_V_per_m2": 2.44, "asymmetry": 0.55}, "As1": {"Vzz_1e21_V_per_m2": 12.0, "asymmetry": 0.29, "Vzz_axis": "towards a neighbouring O", "isotope": "75As", "quadrupole_coupling_size_MHz": 90.1, "highest_NQR_line_MHz": 45.7}, "As2": {"Vzz_1e21_V_per_m2": 10.2, "asymmetry": 0.18, "Vzz_axis": "towards a neighbouring O", "isotope": "75As", "quadrupole_coupling_size_MHz": 77.0, "highest_NQR_line_MHz": 38.7}, "O1": {"Vzz_1e21_V_per_m2": 13.8, "asymmetry": 0.55, "isotope": "17O", "quadrupole_coupling_size_MHz": 8.56, "highest_NQR_line_MHz": 2.44}, "O2": {"Vzz_1e21_V_per_m2": 14.7, "asymmetry": 0.63, "isotope": "17O", "quadrupole_coupling_size_MHz": 9.11, "highest_NQR_line_MHz": 2.56}, "O3": {"Vzz_1e21_V_per_m2": 13.8, "asymmetry": 0.81, "isotope": "17O", "quadrupole_coupling_size_MHz": 8.56, "highest_NQR_line_MHz": 2.34}, "O4": {"Vzz_1e21_V_per_m2": 13.4, "asymmetry": 0.73, "isotope": "17O", "quadrupole_coupling_size_MHz": 8.29, "highest_NQR_line_MHz": 2.29}, "O5": {"Vzz_1e21_V_per_m2": 13.9, "asymmetry": 0.64, "isotope": "17O", "quadrupole_coupling_size_MHz": 8.57, "highest_NQR_line_MHz": 2.41}, "O6": {"Vzz_1e21_V_per_m2": 14.7, "asymmetry": 0.36, "isotope": "17O", "quadrupole_coupling_size_MHz": 9.08, "highest_NQR_line_MHz": 2.66}, "O7": {"Vzz_1e21_V_per_m2": 14.8, "asymmetry": 0.54, "isotope": "17O", "quadrupole_coupling_size_MHz": 9.15, "highest_NQR_line_MHz": 2.61}}}, "structure": {"cell": {"a": 6.348, "b": 6.446, "c": 8.158, "alpha": 96.04, "beta": 104.36, "gamma": 104.21}, "sites": [["K", "1a", 0, 0, 0], ["K", "1b", 0, 0, 0.5], ["Rh", "2i", 0.3755, 0.6954, 0.2242], ["As", "2i", 0.1738, 0.4604, 0.81], ["As", "2i", 0.4821, 0.249, 0.333], ["O", "2i", 0.0892, 0.7069, 0.2852], ["O", "2i", 0.1996, 0.6547, 0.9726], ["O", "2i", 0.2357, 0.6013, 0.6434], ["O", "2i", 0.3025, 0.3718, 0.219], ["O", "2i", 0.3307, 0.2844, 0.8391], ["O", "2i", 0.4319, 0.0134, 0.2034], ["O", "2i", 0.4358, 0.2312, 0.5257]], "relaxed_in": "r²SCAN", "starting_structure": "a guess, made by putting other elements into another crystal's structure, and relaxing or resizing it with learned potentials"}, "ground_state": {"method": "r²SCAN", "program": "dft", "energy_above_hull_meV_per_atom": 0, "magnetic_order": "none"}, "notes_on_the_results": {"notes": ["By Löwdin's projections, As1's p orbital along the axis of Vzz holds 0.67 electrons, and the two across it 0.66 each on average; As2's p orbital along the axis of Vzz holds 0.67 electrons, and the two across it 0.67 each on average. These counts move charge from anions to cations, so they compare only between sites with like neighbours, and to about 0.03 electron. In our tests an imbalance of under 0.2 electron followed the gradient poorly.", "Where the asymmetry is near 1, Vzz's sign and axis say little."]}, "run_times": {"this_property": ["r²SCAN single point with electric field gradients (22 atoms, 120 k-points): 21 s on 16 vCPUs (Intel Xeon).", "r²SCAN single point (22 atoms, 120 k-points): 25 s on 16 vCPUs (Intel Xeon).", "Together these used 12 vCPU-minutes."]}}